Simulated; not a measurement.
{"formula": "BiCu3S3", "space_group": "P2_12_12_1", "property": "band gap", "method": {"name": "HSE06, without phonons or spin–orbit coupling, but for the values that name the coupling", "program": "dft", "known_error": "In our tests on 56 compounds of Tl, Pb or Bi, HSE06 without spin–orbit coupling missed the measured gap by 0.5 eV on average, and was usually too wide."}, "notes": ["HSE06's band edges were sought on its k-mesh, at points where the ground state's bands lie at or near their edges, and where its own levels pointed to a narrower gap. So a place that symmetry doesn't fix is usually taken from those bands, and is only rough.", "The change that spin–orbit coupling makes to the gap is from HSE06 made self-consistent with it.", "HSE06's band edges weren't searched for again with the coupling, so its gap with that may really be narrower.", "In our tests on 16 gaps under 4 eV, HSE06 with the coupling was 0.2 eV narrower than measured on average, and it can be 1 eV narrower in an ionic crystal.", "Coordinates of k are in the reciprocal axes of the conventional cell."], "caution": "The crystal's structure or ground state is in some doubt; see the notes after the results.", "values": {"band_gap_eV": 1.71, "gap_type": "indirect", "valence_top_at": "Γ", "conduction_bottom_at": "near k = (0.5, 0.12, 0.5)", "least_direct_gap_eV": 1.86, "least_direct_gap_at": "near k = (0, 0.17, 0)", "band_gap_with_spin_orbit_eV": 1.29, "least_direct_gap_with_spin_orbit_eV": 1.41}, "measured": ["Measured: band gap 1.2 eV (indirect, approximate, optical absorption).", "Measured: band gap 1.2 eV (wittichenite).", "Measured on Cu3BiS3 (P212121): smallest direct gap 1.18 eV (film, 80 K, optical absorption onset)."], "structure": {"cell": {"a": 6.659, "b": 7.73, "c": 10.46}, "sites": [["Bi", "4a", 0.1232, 0.1961, 0.263], ["Cu", "4a", 0.0256, 0.5599, 0.5417], ["Cu", "4a", 0.0645, 0.1734, 0.5962], ["Cu", "4a", 0.1282, 0.3637, 0.9145], ["S", "4a", 0.0932, 0.8088, 0.4271], ["S", "4a", 0.1019, 0.8271, 0.0585], ["S", "4a", 0.118, 0.5514, 0.7491]], "relaxed_in": "r²SCAN", "starting_structure": "a measured one from the Crystallography Open Database"}, "ground_state": {"method": "r²SCAN", "program": "dft", "energy_above_hull_meV_per_atom": 12, "band_gap_eV": 1.0, "band_gap_with_spin_orbit_eV": 0.62, "magnetic_order": "none"}, "notes_on_the_results": {"notes": ["The remaining notes are on the crystal's structure and ground state.", "The ground state's band edges weren't searched for again with spin–orbit coupling, so its gap with that may be too wide."]}, "run_times": {"this_property": ["HSE06 single point with band energies (28 atoms, 36 k-points, bands at 9 k-points): 80 s on 32 vCPUs (AMD EPYC).", "HSE06 single point with band energies (28 atoms, 8 k-points, bands at 3 k-points): 79 s on 16 vCPUs (AMD EPYC).", "HSE06+SOC single point with band energies (28 atoms, 8 k-points, bands at 3 k-points): 29 min on 8 vCPUs (AMD EPYC).", "Together these used 4.9 vCPU-hours."]}}